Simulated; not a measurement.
{"formula": "C8H16Br4S4Sn", "space_group": "Cmcm", "property": "refractive index and optical absorption", "method": {"name": "r²SCAN+rVV10 by independent particles, moved to HSE06's gap, without excitons, local fields, phonons or spin–orbit coupling", "program": "dft", "known_error": "In our tests on 54 crystals with direct gaps over 1.2 eV, it missed the refractive index measured below the gap by 3% on average, while Abbe numbers were about a quarter too high, and absorption near the edge was often only half the measured."}, "notes": ["Local fields would lower the index and the absorption most for light polarised perpendicular to its chains.", "The onsets share the error of HSE06's gap. In our tests on 150 semiconductors to which it gave 1 to 4 eV, HSE06 missed the measured gap by 0.3 eV on average, and was up to about 1 eV too narrow in ionic ones.", "The remaining notes are on the crystal's structure and ground state.", "The gap in r²SCAN+rVV10 is typically 20 to 30% too narrow, by our tests."], "values": {"refractive_index_at_long_wavelengths": 1.95, "electronic_permittivity": 3.8, "refractive_index_at_589_nm": 2.04, "refractive_index_at_589_nm_by_polarisation": {"along a": 2.06, "along b": 1.94, "along c": 2.13}, "birefringence_at_long_wavelengths": 0.146, "birefringence_at_589_nm": 0.184, "abbe_number": null, "onset_of_direct_absorption_at_1_per_μm_eV": 2.55, "onset_above_band_gap_eV": 0.18, "onset_of_direct_absorption_at_10_per_μm_eV": 2.73, "direct_absorption_at_589_nm_per_μm": 0, "efficiency_of_an_ideal_solar_cell_0.5_μm_thick_by_direct_absorption_percent": 10.0}, "structure": {"cell": {"a": 10.409, "b": 8.248, "c": 19.644}, "sites": [["Sn", "4c", 0, 0.1783, 0.25], ["C", "16h", 0.134, 0.4029, 0.1046], ["C", "16h", 0.1769, 0.4467, 0.566], ["H", "16h", 0.0982, 0.3798, 0.5425], ["H", "16h", 0.1055, 0.3036, 0.0711], ["H", "16h", 0.2125, 0.3623, 0.1371], ["H", "16h", 0.2248, 0.3642, 0.6009], ["S", "8e", 0.2085, 0, 0], ["S", "8f", 0, 0.4414, 0.162], ["Br", "8f", 0, 0.017, 0.648], ["Br", "8g", 0.2484, 0.1958, 0.25]], "relaxed_in": "r²SCAN+rVV10", "starting_structure": "a measured one from the Crystallography Open Database"}, "ground_state": {"method": "r²SCAN+rVV10", "program": "dft", "energy_above_hull_meV_per_atom": 46, "magnetic_order": "none"}, "notes_on_the_results": {"notes": ["Every transition is moved up by 0.70 eV, which makes the least direct gap 2.39 eV, as in HSE06. That is also its band gap, to within 0.02 eV.", "The transition across r²SCAN+rVV10's least direct gap, at Γ, is forbidden or nearly so: its Kane energy 2|p|²/m is under 0.01 eV. No transition at that point up to 3.0 eV higher has a mean Kane energy of 1 eV.", "The polarisations' onsets lie close together: their spread, from where one reaches 1 per μm to where all do, is 0.04 eV.", "Up to 9 eV, the mean ε₂, smoothed by 0.1 eV, has peaks of 1.3 at 2.8 eV, 1.0 at 3.9 eV, 3.7 at 6.2 eV and 4.2 at 8.5 eV.", "The mean index rises by 0.2024 from 656 to 486 nm, for an Abbe number of 5.2, which doesn't count, since the crystal absorbs at or near those wavelengths.", "Sunlight (AM1.5G) offers 7.9 mA/cm² above the band gap of 2.37 eV, of which a film 500 nm thick on a mirror, with no reflection at its front, absorbs 5.3. With only the radiative loss of a perfect absorber with that gap, a film's efficiency would be 10.0%."]}, "run_times": {"this_property": ["HSE06 single point with band energies (66 atoms, 16 k-points, bands at 3 k-points): 42 s on 32 vCPUs (AMD EPYC).", "r²SCAN+rVV10 single point with independent-particle optics, 2 runs (66 atoms, 24 k-points): 30 s (1 k-point for the optics, 91 empty bands) and 8.1 min (185 empty bands, k·p interpolation between the k-points) on 16 vCPUs (AMD EPYC).", "Together these used 2.7 vCPU-hours."]}}